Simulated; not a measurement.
{"formula": "Ca10V6O25", "space_group": "P-6", "property": "dielectric response", "method": {"name": "r²SCAN perturbation theory, at 0 K", "program": "dft", "known_error": "In our tests against measurements, in r²SCAN, electronic permittivities under 5, in transition metals' compounds, were typically 10% off (4 crystals), and static ones under 20 were 4% off (85, mostly measured at room temperature)."}, "notes": ["The indices and the reflectance, at normal incidence, hold well below the gap and above the vibrations, and the polarisability is by Clausius and Mossotti's relation. A single permittivity is a mean over directions, and the single index and the reflectance follow from the mean electronic permittivity. The principal indices are listed lowest first, and the birefringence is their spread.", "Tensors have x along a and y in the plane of a and b, and a Born tensor is that of the atom at its site's listed position, with a row for each direction of the field. An element's sites are numbered in the structure's order.", "The listed frequencies are harmonic, at Γ and transverse, with each degenerate set given once, and a negative one is imaginary. Stability away from Γ wasn't calculated.", "The static permittivity is for a cell that keeps its shape, so it leaves out any part from a piezoelectric strain.", "The remaining notes are on the crystal's structure and ground state.", "In our tests on thirteen oxides of pentavalent V, the gap in r²SCAN was from 13% narrower than the measured one to 30% wider, and more often wider."], "caution": "Some of these results are doubtful; see the notes after them.", "structure": {"cell": {"a": 9.943, "c": 6.86}, "sites": [["Ca", "2g", 0, 0, 0.2448], ["Ca", "2h", "1/3", "2/3", 0.2513], ["Ca", "3j", 0.459, 0.1013, 0], ["Ca", "3k", 0.3834, 0.3233, 0.5], ["V", "3j", 0.0863, 0.7201, 0], ["V", "3k", 0.0263, 0.3045, 0.5], ["O", "1e", "2/3", "1/3", 0], ["O", "3j", 0.0243, 0.8506, 0], ["O", "3j", 0.19, 0.4749, 0], ["O", "3k", 0.076, 0.8802, 0.5], ["O", "3k", 0.1581, 0.4982, 0.5], ["O", "6l", 0.0216, 0.6003, 0.1979], ["O", "6l", 0.3436, 0.097, 0.3069]], "relaxed_in": "r²SCAN", "starting_structure": "a calculated one from the Alexandria database"}, "values": {"static_permittivity": 10.3, "electronic_permittivity": 3.36, "ionic_permittivity": 6.9, "refractive_index": 1.83, "principal_refractive_indices": [1.824, 1.839, 1.839], "birefringence": 0.016, "reflectance_below_the_gap": 0.087, "electronic_polarisability_Å3_per_formula_unit": 61.8, "static_permittivity_tensor": [[11.5, 0, 0], [0, 11.5, 0], [0, 0, 7.79]], "electronic_permittivity_tensor": [[3.38, 0, 0], [0, 3.38, 0], [0, 0, 3.33]], "born_charges_e": [{"site": "Ca1", "mean": 2.61, "tensor": [[2.57, -0.19, 0], [0.19, 2.57, 0], [0, 0, 2.69]]}, {"site": "Ca2", "mean": 2.55, "tensor": [[2.54, -0.22, 0], [0.22, 2.54, 0], [0, 0, 2.56]]}, {"site": "Ca3", "mean": 2.49, "tensor": [[2.44, 0.1, 0], [0.09, 2.79, 0], [0, 0, 2.23]]}, {"site": "Ca4", "mean": 2.56, "tensor": [[2.13, 0.02, 0], [-0.2, 2.69, 0], [0, 0, 2.86]]}, {"site": "V1", "mean": 3.41, "tensor": [[3.67, -0.34, 0], [-0.52, 3.32, 0], [0, 0, 3.24]]}, {"site": "V2", "mean": 3.32, "tensor": [[3.03, 0.26, 0], [0.2, 3.79, 0], [0, 0, 3.14]]}, {"site": "O1", "mean": -2.37, "tensor": [[-2.86, 0.17, 0], [-0.17, -2.86, 0], [0, 0, -1.39]]}, {"site": "O2", "mean": -1.95, "tensor": [[-2.46, 1.44, 0], [1.34, -2.11, 0], [0, 0, -1.27]]}, {"site": "O3", "mean": -1.74, "tensor": [[-2.28, 0.91, 0], [0.94, -1.91, 0], [0, 0, -1.04]]}, {"site": "O4", "mean": -1.81, "tensor": [[-2.71, -0.69, 0], [-0.71, -1.61, 0], [0, 0, -1.12]]}, {"site": "O5", "mean": -1.94, "tensor": [[-1.13, -0.53, 0], [-0.52, -3.45, 0], [0, 0, -1.24]]}, {"site": "O6", "mean": -1.81, "tensor": [[-1.07, 0.01, 0.23], [0.08, -1.72, 0.72], [0.25, 0.84, -2.63]]}, {"site": "O7", "mean": -1.69, "tensor": [[-1.03, 0.16, 0.21], [0.14, -1.74, 0.85], [0.26, 0.96, -2.29]]}], "infrared_active_frequencies_cm-1": [63, 84, 100, 102, 116, 138, 146, 151, 163, 179, 189, 195, 202, 216, 233, 234, 244, 249, 266, 275, 321, 350, 352, 360, 366, 392, 407, 416, 418, 420, 438, 474, 783, 819, 826, 845, 861, 869, 882, 892], "permittivity_that_each_adds": [0.11, 1.22, 0.01, 0.09, 0.18, 0.0, 0.26, 0.0, 0.89, 0.05, 0.63, 0.01, 0.02, 0.76, 0.18, 0.22, 0.16, 0.39, 0.2, 0.08, 0.1, 0.03, 0.03, 0.07, 0.01, 0.01, 0.04, 0.03, 0.03, 0.03, 0.22, 0.07, 0.12, 0.26, 0.34, 0.0, 0.0, 0.01, 0.03, 0.02], "other_optical_frequencies_cm-1": [-20, 77, 90, 109, 112, 124, 128, 155, 174, 178, 195, 197, 204, 212, 219, 223, 236, 267, 270, 287, 308, 315, 345, 351, 356, 363, 375, 398, 403, 427, 451, 461, 792, 832, 835, 844, 876, 882, 894, 956], "highest_polar_longitudinal_frequency_cm-1": 934}, "ground_state": {"method": "r²SCAN", "program": "dft", "energy_above_hull_meV_per_atom": 0, "magnetic_order": "none"}, "notes_on_the_results": {"notes": ["Of the 6.90 that the ions add to the mean permittivity, 1.22 comes from the vibration at 84 cm⁻¹ (kinetic energy 45% Ca, 41% O and 14% V), 0.89 from that at 163 cm⁻¹ (44% Ca, 40% O and 15% V) and 0.76 from that at 216 cm⁻¹ (58% Ca, 30% O and 12% V).", "The lowest optical vibration's kinetic energy is 66% O and 28% Ca, and the highest one's 72% O and 27% V.", "The lowest frequency is too near zero to tell whether the crystal would distort, since for such a vibration a real one under 28 cm⁻¹ can't be told from an imaginary one.", "By site, the lowest vibration's kinetic energy is 38% O7, 18% Ca1 and 12% O6.", "The remaining notes are on the crystal's structure and ground state.", "Learned potentials relaxed some other structures of this formula and put them higher, and DFT didn't calculate them, so one may still be lower."]}, "run_times": {"this_property": ["r²SCAN DFPT Γ-point phonons, permittivity and Born charges with their ground state (41 atoms, 36 k-points, further k-points of its own for the field's response): 3.8 min on 16 vCPUs (AMD EPYC)."]}}